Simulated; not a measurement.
{"subject": "Diffusion of one Co adatom on two layers of pseudomorphic Ru on Pt(111)", "series": ["Adatoms on two layers of pseudomorphic Ru on Pt(111), in which the adatom changes", "Co adatoms on Pt(111), with a pseudomorphic cap beneath them, in which the cap changes"], "substrate": "The cell has Pt₄₈Ru₃₂ and one adatom, in 11.10 × 11.10 Å at 60°, and is 24.6 Å high. It was cut from the fcc crystal (a = 3.926 Å in r²SCAN+rVV10), with close-packed rows along x, and its lowest 32 atoms are held. The added element's arrangement is a chosen model, begun on the sites that continue the metal's own stacking, and wasn't compared with others, such as mixed, clustered or misfitted ones. The clean slab was relaxed in each semilocal method, also from one random shake, which found nothing lower by over 0.02 eV. No other reconstruction was tried, whatever the real face does.", "method": {"r²SCAN+rVV10": "Plane-wave PAW in the DFT code, with a cutoff of 570 eV (the middle of a smooth one), 3 × 3 k-points centred on Γ, Gaussian smearing of 0.15 eV extrapolated to zero, and a dipole correction. Spin is collinear, with a free moment. Each site and saddle is converged to 0.03 eV/Å on DFT's own forces, and each saddle's DFT curvature along its path is negative or nearly zero, unless a doubt says otherwise. Forces had an SCF tolerance of 1e-6 eV an atom, which is looser than the default. Each energy had the default, and the program's search for lower electronic states.", "PBEsol": "Converged in the same way at its own lattice constant (-0.2%), with a cutoff of 420 eV. Its points began at r²SCAN+rVV10's, and it had no search of its own for other sites or paths.", "RPBE": "Converged in the same way at its own lattice constant (+1.7%), with a cutoff of 420 eV. Its points began at r²SCAN+rVV10's, and it had no search of its own for other sites or paths.", "search": "The learned potential PET-OMat-S v1.0.0, corrected to this case's 13 r²SCAN+rVV10 points, proposed the structures. From 6 unlike places it found 2 sites and traced 2 paths between sites, and 4 exchanges with one surface atom, of which DFT followed the lowest if it came within about 0.6 eV of the hops. Every energy here is DFT's, but which sites a saddle joins, and the stability of each point in other directions, rest on that corrected potential. An exchange that DFT didn't follow can still end far below the adatom's lowest site.", "left_out": "The energies have no zero-point or thermal part, and no spin–orbit coupling. The cell is neutral, and the surface has no defects but those named."}, "known_errors": ["No measurement on a strained, capped, alloyed or partly covered metal was compared. Against 87 measured barriers on flat faces, mostly of metals, r²SCAN+rVV10's median error is 26% (0.08 eV), more often too high than too low, which misses our mark of 20%. Between cases that share an adatom or a substrate and differ by over 0.1 eV, it has the right order in 169 of 186 pairs, with a mean error of 47% of the mean difference. The measurements have errors too, and those of different laboratories sometimes differ severalfold. On the 67 that all three have, the median errors are 25% in r²SCAN+rVV10, 26% in PBEsol and 19% in RPBE.", "Against 26 measured adsorption energies of metal atoms, nearly all on metals, r²SCAN+rVV10's median error is 26% (0.53 eV; always guessing the measured median gives 15%), and it binds too strongly in 21. That misses our mark of 10%.", "A harder search from other starts, begun on another potential, was made for 24 random cases of this sort. It changed none of 31 barriers by over 0.03 eV, and 2 more had a value in only one of the searches. Rearranged structures are only met by chance, and it met one over 0.1 eV below the usual search's lowest in 1 of those cases. In one its lowest site was 1.6 eV (20%) higher.", "In 15 random cases on flat metals, two more layers with a finer k-mesh and more vacuum changed barriers by a mean of 0.01 eV (2% of their mean size) and at most 0.03 eV, and adsorption energies by a mean of 0.04 eV (1% or less of their mean size) and at most 0.14 eV. In 1 case the larger cell gave no barrier. In one more the two cells' lowest sites were unlike structures, 2.8 eV apart.", "In 11 random cases on flat metals, a wider cell changed barriers by a mean of 0.01 eV (3% of their mean size) and at most 0.07 eV, and adsorption energies by a mean of 0.04 eV (1% of their mean size) and at most 0.11 eV. In one more the two cells' lowest sites were unlike structures, 1.1 eV apart."], "meanings": "An adsorption energy is from the clean slab and the free atom, and is negative where the atom binds. A barrier for hopping is the highest saddle on the lowest route that was found from the adatom's lowest site to a copy of it, less that site's energy. A structure counts as rearranged, and not as a site, if an atom of the slab has left its place, or if the adatom lies over 2 Å below where it would touch the slab from above (by covalent radii).", "energies_eV": {"barrier for hopping, in the easiest direction": {"r²SCAN+rVV10": 0.265, "PBEsol": 0.379, "RPBE": 0.296}, "adsorption energy": {"r²SCAN+rVV10": -3.974, "PBEsol": -4.803, "RPBE": -3.491}}, "agreement_between_methods": ["The barrier for hopping spans 0.114 eV among these 3 methods, or 36% of their mean size.", "The adsorption energy spans 1.312 eV among these 3 methods, or 32% of their mean size.", "They agree on the sign of each energy that more than one of them gives."], "rates_per_second": {"about": "At 25, 100, 250 and 400 °C, for crossing one copy of that saddle from the site that its barrier counts from, by transition-state theory with no tunnelling or recrossing. Every method takes r²SCAN+rVV10's prefactors, which treat the adatom alone, on a held slab, as a quantum harmonic oscillator. The prefactors haven't been checked against measurements, and an error of 0.1 eV in a barrier changes a rate 49-fold at 25 °C and 5.6-fold at 400 °C.", "hopping, in the easiest direction": {"prefactor": "3.8e12, 3.7e12, 3.7e12, 3.7e12 (from vibrations of 3.6, 3.6 and 5.6 THz at the site, and 4.0 and 4.9 THz across the saddle)", "r²SCAN+rVV10": "1.2e8, 9.8e8, 1.0e10, 3.8e10", "PBEsol": "1.5e6, 2.8e7, 8.3e8, 5.4e9", "RPBE": "3.7e7, 3.7e8, 5.2e9, 2.2e10", "fastest_over_slowest": "85, 35, 13, 7.1"}}, "routes_in_r²SCAN+rVV10": {"barrier for hopping, in the easiest direction": "Routes of this height span the whole plane. On the corrected potential one of them has 2 moves, of 1.6 and 1.6 Å, and advances by (-1.4, -2.4) Å."}, "sites_and_saddles_in_r²SCAN+rVV10": {"lowest site": {"place": "an hcp hollow (above an atom of the second layer)", "nearest_neighbours_A": "3 Ru at 2.41", "height_over_the_clean_slab's_outermost_atom_A": 1.67, "most_displaced_atom_of_the_slab": "Ru, by 0.16 Å", "adatom's_Bader_charge_e": 0.15, "adatom's_Hirshfeld_moment_muB": 2.25, "cell's_moment_muB": 2.92, "change_in_the_work_function_eV": -0.14, "atoms_around_the_adatom_A": "Co 0.00 0.00 0.00; Ru 0.00 -1.76 -1.65; Ru 1.52 0.88 -1.65; Ru -1.52 0.88 -1.65; Ru 0.00 0.00 -3.61; Ru -2.78 -1.60 -1.66; Ru 2.78 -1.60 -1.66; Ru 0.00 3.21 -1.66"}, "saddle of the hop": {"energy_over_the_lowest_site_eV": 0.265, "place": "0.4 Å from a bridge", "nearest_neighbours_A": "2 Ru at 2.36, 1 Ru at 2.68", "height_over_the_clean_slab's_outermost_atom_A": 1.75, "most_displaced_atom_of_the_slab": "Ru, by 0.16 Å", "adatom's_Bader_charge_e": 0.16, "adatom's_Hirshfeld_moment_muB": 2.3, "cell's_moment_muB": 3.11, "change_in_the_work_function_eV": -0.17, "adatom's_rough_share_of_the_motion_along_the_path": 0.89, "atoms_around_the_adatom_A": "Co 0.00 0.00 0.00; Ru -0.45 1.51 -1.75; Ru 1.09 -1.16 -1.74; Ru -1.78 -1.04 -1.71; Ru 2.39 1.38 -1.71; Ru -3.15 1.39 -1.74; Ru -0.37 -3.44 -1.74; Ru 1.01 0.58 -3.70; Ru -1.77 0.57 -3.72; Ru -0.39 -1.83 -3.72"}, "other site 1": {"energy_over_the_lowest_site_eV": 0.247, "place": "an fcc hollow (above no atom of the second layer)", "nearest_neighbours_A": "3 Ru at 2.45", "height_over_the_clean_slab's_outermost_atom_A": 1.79, "most_displaced_atom_of_the_slab": "Ru, by 0.10 Å", "adatom's_Bader_charge_e": 0.16, "adatom's_Hirshfeld_moment_muB": 2.37, "cell's_moment_muB": 3.23, "change_in_the_work_function_eV": -0.22, "atoms_around_the_adatom_A": "Co 0.00 0.00 0.00; Ru 0.00 1.70 -1.77; Ru 1.47 -0.85 -1.77; Ru -1.47 -0.85 -1.77; Ru 2.77 1.60 -1.77; Ru -2.77 1.60 -1.77; Ru 0.00 -3.20 -1.77; Ru 1.39 0.80 -3.75; Ru -1.40 0.80 -3.75; Ru 0.00 -1.61 -3.75"}}, "clean_surface": {"work_function_eV": {"r²SCAN+rVV10": 4.74, "PBEsol": 4.82, "RPBE": 4.46}, "top_layer's_d_band_centre_from_the_Fermi_level_eV": {"r²SCAN+rVV10": {"Ru": -1.55}}}, "free_atom": {"moment_muB": {"r²SCAN+rVV10": 3.0, "PBEsol": 3.0, "RPBE": 3.0}}, "run_times": ["r²SCAN+rVV10 relaxation of a bulk metal in the DFT code (1 atoms): 10 s on 8 vCPUs (AMD EPYC).", "r²SCAN+rVV10 relaxation of a clean slab (80 atoms): 1,372 s on 16 vCPUs (AMD EPYC).", "search for sites and paths on the learned potential PET-OMat-S v1.0.0 (81 atoms): 110 s on 8 vCPUs (AMD EPYC).", "r²SCAN+rVV10 single points that steer the search in the DFT code, 2 runs (81 atoms): 1,121 to 1,719 s each on 16 vCPUs (Intel Xeon, Intel Xeon Platinum 8259CL).", "search for sites and paths on the learned potential PET-OMat-S v1.0.0, corrected to the DFT points so far, 2 runs (81 atoms): 90 to 147 s each on 8 vCPUs (AMD EPYC, Intel Xeon).", "r²SCAN+rVV10 points that settle a minimum, and its search for lower states, in the DFT code, 2 runs (81 atoms): 1,409 to 2,500 s each on 16 vCPUs (AMD EPYC).", "r²SCAN+rVV10 points that settle a saddle, and its search for lower states, in the DFT code (81 atoms): 4,925 s on 16 vCPUs (Intel Xeon).", "r²SCAN+rVV10 single point of a clean slab, with the search for lower states, in the DFT code (80 atoms): 2,159 s on 16 vCPUs (Intel Xeon).", "r²SCAN+rVV10 states of a free atom in the DFT code (1 atoms): 275 s on 8 vCPUs (AMD EPYC).", "r²SCAN+rVV10 single points for the adatom's vibrations in the DFT code, 2 runs (81 atoms): 1,827 to 3,512 s each on 16 vCPUs (Intel Xeon 6975P-C, Intel Xeon Platinum 8375C).", "PBEsol relaxation of a bulk metal in the DFT code (1 atoms): 7 s on 8 vCPUs (AMD EPYC).", "PBEsol relaxation of a clean slab, 2 runs (80 atoms): 26 to 302 s each on 16 vCPUs (AMD EPYC).", "PBEsol single point of a clean slab, with the search for lower states, in the DFT code (80 atoms): 579 s on 16 vCPUs (Intel Xeon).", "PBEsol states of a free atom in the DFT code (1 atoms): 26 s on 8 vCPUs (AMD EPYC).", "PBEsol points that settle a minimum, and its search for lower states, in the DFT code, 2 runs (81 atoms): 661 to 1,164 s each on 16 vCPUs (AMD EPYC, Intel Xeon).", "PBEsol points that settle a saddle, and its search for lower states, in the DFT code (81 atoms): 1,091 s on 16 vCPUs (Intel Xeon).", "RPBE relaxation of a bulk metal in the DFT code (1 atoms): 8 s on 8 vCPUs (AMD EPYC).", "RPBE relaxation of a clean slab, 2 runs (80 atoms): 28 to 320 s each on 16 vCPUs (AMD EPYC).", "RPBE single point of a clean slab, with the search for lower states, in the DFT code (80 atoms): 1,865 s on 16 vCPUs (Intel Xeon).", "RPBE states of a free atom in the DFT code (1 atoms): 30 s on 8 vCPUs (AMD EPYC).", "RPBE points that settle a minimum, and its search for lower states, in the DFT code, 2 runs (81 atoms): 422 to 846 s each on 16 vCPUs (AMD EPYC, Intel Xeon).", "RPBE points that settle a saddle, and its search for lower states, in the DFT code (81 atoms): 1,555 s on 16 vCPUs (Intel Xeon)."]}